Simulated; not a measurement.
{"formula": "YCu5", "space_group": "F-43m", "property": "optical response and colour of a metal", "method": {"name": "r²SCAN", "program": "dft", "known_error": "In our tests on 21 metals, its reflectance near 633 nm missed the measured one by 4 percentage points in the median, but by 19 to 28 in copper, TiN and AuAl₂, and in an earlier test by 38 in VN."}, "notes": ["The spectrum is that of independent particles, without local fields or spin–orbit coupling. The free electrons' damping isn't calculated, but taken as 0.1 eV. The transitions between bands are smeared by 0.1 eV, and their lifetimes, which would smooth peaks and dips, are left out.", "A reflectance is a flat surface's at normal incidence, and the colour is that of its mirror reflection in daylight. They and ε are means over polarisations. The film is free-standing and has that mean ε, and the sunlight is AM1.5G. The sphere is far smaller than the wavelength, and a value for a range is a mean over photon energy.", "r²SCAN puts the filled d bands of Cu too high, so any transitions from them begin too low, in a true metal by some tenths of an eV.", "The lowest plasmon is taken as the first energy at which ε₁ rises through zero with an ε₂ under 2, or under 5 if that zero is sharp. The strongest peak of energy loss can lie far higher. Over 8 eV ε₁ often grazes zero, so the plasmon can be many eV wide, and another zero could have counted. Its energy hasn't been tested against measurement."], "caution": "The crystal's structure or ground state is in some doubt; see the notes after the results.", "values": {"unscreened_plasma_energy_of_free_electrons_eV": 3.61, "lowest_plasmon_eV": 9.78, "interband_onset_eV": null, "reflectance_percent": {"450 nm": 54, "550 nm": 61, "633 nm": 58, "650 nm": 58}, "permittivity_at_633_nm": {"ε1": -3.3, "ε2": 22}, "interband_ε2": {"0.5 eV": 154, "0.75 eV": 55, "1 eV": 19, "1.25 eV": 11, "1.5 eV": 11, "2 eV": 21, "3 eV": 9.5, "5 eV": 8.2}, "plasmonic_quality_−ε1/ε2_at_633_nm": 0.16, "colour_CIELAB": {"L*": 82, "a*": -3, "b*": 5, "C*": 6}, "sunlight_absorbed_by_an_opaque_piece_percent": 36, "daylight_through_a_10_nm_film_percent": 24, "absorption_of_a_small_sphere_in_water_um2_per_um3": {"400 to 700 nm": 19, "700 to 1350 nm": 7.0}, "mean_interband_ε2_from_800_to_2500_nm": 37}, "structure": {"cell": {"a": 6.978}, "sites": [["Y", "4a", 0, 0, 0], ["Cu", "4c", 0.25, 0.25, 0.25], ["Cu", "16e", 0.6236, 0.6236, 0.6236]], "relaxed_in": "r²SCAN", "starting_structure": "a calculated one from the Alexandria database"}, "ground_state": {"method": "r²SCAN", "program": "dft", "energy_above_hull_meV_per_atom": 26, "magnetic_order": "none"}, "notes_on_the_results": {"notes": ["The mean ε₁ first rises through zero at 1.54 eV, but with an ε₂ of 12 that is too damped to count as a plasmon. The lowest zero that is sharp, or has little loss, is the plasmon at 9.78 eV.", "Up to 8 eV, the mean ε₂ of the transitions between bands has local peaks of 22 at 1.9 eV and 10 at 4.2 eV. It is already over 1 at 0.3 eV, the lowest energy that is looked at, so no onset is given. A clear window, in which it stays under 1 just above the plasmon, is looked for only where the plasmon lies under 5 eV.", "Between 0.5 and 5 eV, a small sphere of it in water absorbs with its most prominent peak at 3.36 eV, where its cross-section for each volume is 48 μm² per μm³ and ε is −1.7 + 7.1i. By 5 eV that cross-section has risen further, to 61. The sphere's plasmon needs ε₁ near −3.5 and a small ε₂.", "The remaining notes are on the crystal's structure and ground state.", "The crystal lies 26 meV per atom above another structure of this formula, a measured one (COD 2106139) in space group P6/mmm."]}, "run_times": {"this_property": ["r²SCAN single point with independent-particle optics (6 atoms, 9×9×9 k-mesh, 86 bands, k·p interpolation between the k-points): 33 s on 4 vCPUs (AMD EPYC)."]}}